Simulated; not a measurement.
{"material": "amorphous SiO₂/largely crystalline HfO₂ with an oxide layer of 50% B and 50% Zr", "family": "dipole layers between amorphous silica and largely crystalline hafnia", "design": {"dopant": "B", "codopant": "Zr", "share": 50}, "added_cations_1e14_per_cm2": {"B": 3.63, "Zr": 3.63}, "method": "Learned potentials made this structure. NEP89 quenched the two films, and PET-MAD relaxed them, and then, with every mass set to 25 u, melted the middle of the stack at 5000 K, held it at 3200 K for 4.5 ps, cooled it to 1400 K in 9 ps and then to 100 K, and relaxed it. r²SCAN at 500 eV (PAW, Γ point, dipole correction) then relaxed it for up to 12 steps, towards 0.12 eV/Å. Atoms tagged 0 stayed where the potentials put them, and those tagged 2 moved as one body. The undoped stacks' and crystalline oxides' values were calculated beforehand in the DFT code, with the same PAW files. A threshold shift is the vacuum step of a blank, which is the same stack with a layer of HfO₂, less this stack's.", "check_against_measurements": "This method missed its check: for six elements, differences between mean shifts were 0.32 V off, where 0.25 was allowed and predicting no change gives 0.44. That supports a large change's direction, and not its size. The other quantities are unchecked. No measured shift was compared for B. No measured shift was compared for Zr.", "limits": "There is no silicon channel, gate metal or fixed charge, and the layer was put at the interface by hand. The potentials have no explicit long-range electrostatics. PET-MAD's energies favour large dipoles more than r²SCAN's do, so it probably exaggerates differences between layers. The slab's free faces can set its gap. The melt's height is fixed by an assumed volume for each oxide, which the added thickness mostly repeats.", "note": "This is one small glass. Its step scatters from glass to glass by 0.6 to 1.2 V, depending on the layer, so only the mean of many is a prediction. A state's shares are as the DFT code divides it among the atoms, and another division would give other shares.", "zero_of_the_shifts": "The blank only adds HfO₂ to HfO₂, which should shift nothing, yet its vacuum step lies 0.26 ± 0.05 V from that of the stack with no layer, for an unknown cause. So the zero of these shifts is unsure by about that much, and those from the blank were mostly more negative than the measured ones. This layer's mean shift is negative from the blank and positive from the stack with no layer, so the calculation doesn't show which way it moves a threshold.", "threshold_shift_of_all_cells_V": {"mean": -0.126, "standard_error": 0.064, "cells": 127, "mean_from_the_stack_with_no_layer": 0.138}, "r2SCAN": {"vacuum_step_hafnia_less_silica_eV": -2.23, "slab_gap_eV": 3.632, "highest_filled_state_shares": {"O": 0.94, "Si": 0.0, "Hf": 0.03, "Zr": 0.0, "B": 0.03}, "lowest_empty_state_shares": {"O": 0.38, "Si": 0.0, "Hf": 0.41, "Zr": 0.21, "B": 0.0}, "threshold_shift_V": 0.865, "largest_force_left_eV_per_angstrom": 0.058, "dopants": {"B": {"effective_coordination_number": 2.97, "oxygen_bond_angstrom": 1.378, "share_of_its_oxygens_on_Si": 0.0, "share_of_its_oxygens_on_Hf": 0.91}, "Zr": {"effective_coordination_number": 5.45, "oxygen_bond_angstrom": 2.109, "share_of_its_oxygens_on_Si": 0.2, "share_of_its_oxygens_on_Hf": 0.85}}, "Si_O_Si_bridges": 43, "oxygens_on_one_Si": 10, "O_O_bonds": 0}, "structure_from_the_learned_potentials": {"cell_angstrom": [10.5, 10.5, 29.0], "elements": "O O O O O Si Si O Si Si Si Si O O O O O O Si O O O Si O Si Si O Si Si O O O O O O Si O O O O Si O O O O Si Si Si O O O Si Si Si O O O O O O O Si O O O Si O O Si Si O O Hf O O O Hf Hf O O O O Hf O O Hf O O Hf O Hf O O O Hf O O O O O Hf Hf O O O O O O O Hf O O O O O O O Hf Hf Hf Hf O O O O O Hf O O Hf Hf O O Hf Hf O O Hf Hf O Hf Hf O O Zr B Zr O Zr B O O O O O O Zr O O O O B B O O O", "tags": "0001110111010010110000111011001110100011000101001010110000100111100011111221121121211121112222111222211222222112111211222111222222121121121112211111111111111111111111", "positions_angstrom": [[0.65, 7.372, 8.73], [7.923, 1.244, 8.959], [8.606, 9.774, 5.946], [2.267, 2.782, 13.152], [3.223, 10.17, 10.754], [8.077, 6.663, 10.043], [7.054, 9.508, 6.389], [6.931, 6.588, 11.158], [8.185, 2.816, 9.332], [5.437, 7.067, 11.539], [3.577, 5.791, 7.321], [1.314, 1.445, 13.168], [9.646, 9.429, 8.254], [1.666, 3.479, 5.394], [8.936, 8.017, 10.222], [0.365, 2.667, 7.492], [0.397, 4.452, 12.237], [2.601, 4.21, 10.842], [6.63, 6.561, 7.124], [2.725, 1.775, 7.016], [2.504, 6.864, 6.722], [7.392, 6.573, 8.569], [4.656, 5.11, 13.382], [10.372, 1.959, 13.742], [6.853, 3.447, 11.901], [6.426, 0.661, 8.696], [5.618, 0.467, 10.09], [9.529, 4.285, 11.344], [10.016, 9.482, 6.686], [9.395, 3.806, 5.622], [9.507, 3.018, 10.289], [9.19, 5.525, 10.361], [5.336, 8.628, 11.221], [0.58, 0.2, 6.503], [6.947, 2.016, 12.594], [1.262, 1.297, 7.506], [8.175, 3.65, 7.934], [7.003, 2.709, 5.695], [6.949, 3.364, 10.268], [1.863, 6.692, 11.287], [0.353, 3.848, 6.346], [1.536, 0.612, 8.934], [5.041, 6.431, 7.413], [4.936, 0.155, 12.77], [3.737, 4.37, 6.575], [1.152, 5.313, 16.033], [5.783, 1.675, 6.004], [3.136, 2.977, 6.01], [8.285, 4.154, 12.411], [4.432, 2.27, 5.277], [2.058, 0.406, 14.111], [7.929, 3.869, 6.348], [2.866, 5.769, 10.36], [1.691, 0.059, 10.451], [6.676, 9.743, 7.962], [6.801, 7.912, 6.219], [5.627, 1.62, 7.639], [6.175, 0.134, 5.563], [5.186, 6.628, 13.098], [0.434, 5.36, 6.962], [0.163, 8.031, 6.269], [10.252, 8.523, 9.453], [0.71, 9.268, 10.51], [5.475, 4.196, 12.293], [1.151, 1.047, 11.603], [0.928, 6.899, 7.175], [2.892, 5.455, 8.753], [7.207, 5.324, 6.237], [4.779, 10.145, 11.237], [2.024, 4.142, 12.335], [4.381, 6.28, 10.616], [1.735, 2.974, 18.76], [10.189, 2.267, 18.522], [1.527, 10.49, 21.71], [10.271, 8.095, 23.72], [6.83, 1.101, 20.125], [6.664, 0.793, 14.077], [3.274, 1.407, 22.193], [0.999, 5.835, 17.673], [10.31, 1.027, 20.116], [6.776, 0.037, 23.665], [3.424, 3.787, 19.968], [10.272, 6.655, 22.196], [1.328, 6.577, 15.041], [8.438, 10.284, 13.776], [8.46, 4.837, 19.558], [5.023, 7.77, 21.906], [3.656, 8.916, 16.43], [1.436, 10.019, 19.616], [0.334, 2.051, 16.488], [5.024, 9.243, 23.295], [8.535, 5.241, 21.71], [3.274, 0.038, 23.666], [8.52, 7.767, 21.908], [4.008, 3.08, 15.942], [5.094, 3.601, 17.564], [6.558, 7.705, 16.294], [6.77, 8.096, 23.723], [5.023, 2.521, 21.903], [6.775, 5.286, 23.665], [5.024, 3.993, 23.294], [1.514, 4.975, 19.606], [6.779, 6.28, 20.017], [10.276, 5.286, 23.67], [3.274, 5.288, 23.668], [3.274, 8.097, 23.721], [8.535, 10.49, 21.71], [1.526, 5.24, 21.711], [10.276, 0.035, 23.668], [1.395, 7.467, 13.214], [10.217, 3.836, 19.87], [8.524, 2.518, 21.908], [10.212, 9.016, 19.927], [10.381, 6.346, 20.057], [1.114, 0.555, 17.958], [1.523, 7.768, 21.91], [5.559, 0.888, 17.826], [10.169, 7.52, 18.454], [3.272, 6.658, 22.195], [6.771, 6.657, 22.196], [1.524, 9.243, 23.296], [3.07, 6.338, 19.848], [8.713, 3.516, 17.841], [2.729, 1.494, 16.464], [5.028, 10.494, 21.71], [10.276, 2.846, 23.717], [8.524, 9.242, 23.295], [6.772, 2.847, 23.719], [1.527, 2.518, 21.906], [1.526, 3.992, 23.295], [8.425, 10.17, 19.592], [3.276, 2.846, 23.72], [1.441, 8.41, 18.212], [3.368, 7.879, 18.01], [6.773, 1.408, 22.194], [6.047, 9.406, 14.755], [6.516, 9.101, 19.411], [8.527, 3.992, 23.295], [5.148, 0.08, 19.528], [3.194, 1.368, 19.927], [6.943, 7.494, 18.165], [10.275, 1.405, 22.194], [5.025, 5.243, 21.709], [2.402, 4.3, 16.117], [3.782, 10.005, 14.668], [6.91, 8.413, 15.188], [5.075, 5.017, 19.453], [8.614, 8.748, 18.055], [9.473, 2.837, 15.203], [2.829, 2.638, 19.509], [10.257, 4.587, 15.575], [4.9, 1.426, 15.037], [8.136, 8.126, 14.622], [8.55, 6.215, 18.101], [6.737, 3.769, 19.464], [10.192, 8.531, 13.458], [6.876, 2.381, 17.747], [2.992, 5.191, 13.172], [7.569, 2.146, 15.64], [5.001, 6.586, 18.143], [8.551, 1.028, 18.169], [8.952, 9.015, 13.904], [1.496, 1.324, 16.865], [4.906, 4.449, 14.806], [3.487, 9.3, 19.414], [2.934, 8.523, 13.573]]}, "structure_after_r2SCAN": {"cell_angstrom": [10.5, 10.5, 29.0], "elements": "O O O O O Si Si O Si Si Si Si O O O O O O Si O O O Si O Si Si O Si Si O O O O O O Si O O O O Si O O O O Si Si Si O O O Si Si Si O O O O O O O Si O O O Si O O Si Si O O Hf O O O Hf Hf O O O O Hf O O Hf O O Hf O Hf O O O Hf O O O O O Hf Hf O O O O O O O Hf O O O O O O O Hf Hf Hf Hf O O O O O Hf O O Hf Hf O O Hf Hf O O Hf Hf O Hf Hf O O Zr B Zr O Zr B O O O O O O Zr O O O O B B O O O", "tags": "0001110111010010110000111011001110100011000101001010110000100111100011111221121121211121112222111222211222222112111211222111222222121121121112211111111111111111111111", "positions_angstrom": [[0.65, 7.372, 8.73], [7.923, 1.244, 8.959], [8.606, 9.774, 5.946], [2.256, 2.654, 13.202], [3.205, 9.885, 10.553], [8.085, 6.595, 10.038], [7.054, 9.508, 6.389], [6.95, 6.457, 11.158], [8.202, 2.806, 9.306], [5.457, 6.948, 11.512], [3.577, 5.791, 7.321], [1.281, 1.309, 13.023], [9.646, 9.429, 8.254], [1.666, 3.479, 5.394], [8.922, 7.959, 10.22], [0.365, 2.667, 7.492], [0.434, 4.344, 12.209], [2.623, 4.061, 10.805], [6.63, 6.561, 7.124], [2.725, 1.775, 7.016], [2.504, 6.864, 6.722], [7.392, 6.573, 8.569], [4.677, 5.002, 13.346], [10.273, 1.765, 13.412], [6.877, 3.332, 11.854], [6.426, 0.661, 8.696], [5.583, 0.407, 10.051], [9.551, 4.193, 11.338], [10.016, 9.482, 6.686], [9.395, 3.806, 5.622], [9.532, 2.964, 10.255], [9.199, 5.464, 10.4], [5.388, 8.496, 11.119], [0.58, 0.2, 6.503], [6.941, 1.846, 12.417], [1.262, 1.297, 7.506], [8.175, 3.65, 7.934], [7.003, 2.709, 5.695], [6.974, 3.379, 10.23], [1.821, 6.548, 11.201], [0.353, 3.848, 6.346], [1.536, 0.612, 8.934], [5.041, 6.431, 7.413], [4.793, -0.001, 12.6], [3.737, 4.37, 6.575], [0.956, 4.922, 15.68], [5.783, 1.675, 6.004], [3.136, 2.977, 6.01], [8.322, 3.978, 12.429], [4.432, 2.27, 5.277], [1.902, 0.137, 13.877], [7.929, 3.869, 6.348], [2.876, 5.637, 10.348], [1.715, -0.043, 10.371], [6.676, 9.743, 7.962], [6.801, 7.912, 6.219], [5.627, 1.62, 7.639], [6.175, 0.134, 5.563], [5.207, 6.523, 13.081], [0.434, 5.36, 6.962], [0.163, 8.031, 6.269], [10.221, 8.499, 9.444], [0.65, 9.248, 10.526], [5.52, 4.082, 12.289], [1.335, 1.084, 11.436], [0.928, 6.899, 7.175], [2.892, 5.455, 8.753], [7.207, 5.324, 6.237], [4.731, 9.973, 11.08], [2.051, 3.994, 12.302], [4.382, 6.134, 10.649], [1.495, 2.342, 18.305], [9.949, 1.639, 18.032], [1.28, 9.769, 21.197], [10.025, 7.374, 23.207], [6.569, 0.421, 19.62], [6.55, 0.485, 13.766], [3.028, 0.686, 21.68], [0.771, 5.296, 17.317], [10.078, 0.35, 19.596], [6.529, -0.684, 23.152], [3.207, 3.106, 19.51], [10.026, 5.934, 21.683], [1.224, 6.283, 14.86], [8.321, 9.994, 13.52], [8.254, 4.226, 19.033], [4.776, 7.049, 21.393], [3.554, 8.522, 16.194], [1.195, 9.402, 19.074], [0.189, 1.635, 16.044], [4.777, 8.522, 22.782], [8.288, 4.521, 21.198], [3.027, -0.683, 23.153], [8.274, 7.047, 21.396], [3.801, 2.746, 15.535], [4.819, 3.044, 17.23], [6.296, 7.192, 15.783], [6.523, 7.375, 23.21], [4.776, 1.8, 21.39], [6.528, 4.565, 23.152], [4.777, 3.272, 22.78], [1.281, 4.306, 19.134], [6.551, 5.62, 19.503], [10.03, 4.566, 23.157], [3.027, 4.567, 23.155], [3.028, 7.377, 23.208], [8.288, 9.769, 21.198], [1.279, 4.519, 21.198], [10.029, -0.685, 23.155], [1.307, 7.268, 13.061], [9.973, 3.172, 19.396], [8.277, 1.798, 21.395], [9.969, 8.372, 19.435], [10.094, 5.677, 19.567], [0.889, -0.024, 17.401], [1.276, 7.047, 21.396], [5.319, 0.273, 17.354], [9.921, 6.92, 17.986], [3.025, 5.937, 21.682], [6.524, 5.936, 21.683], [1.277, 8.522, 22.782], [2.846, 5.659, 19.386], [8.53, 2.932, 17.306], [2.6, 1.051, 16.105], [4.782, 9.773, 21.197], [10.029, 2.125, 23.204], [8.277, 8.521, 22.782], [6.525, 2.126, 23.206], [1.28, 1.798, 21.393], [1.279, 3.271, 22.782], [8.175, 9.525, 19.072], [3.029, 2.125, 23.207], [1.176, 7.844, 17.675], [3.096, 7.245, 17.526], [6.526, 0.688, 21.682], [5.886, 9.127, 14.507], [6.263, 8.446, 18.886], [8.28, 3.271, 22.782], [4.885, -0.61, 19.01], [2.925, 0.69, 19.418], [6.687, 6.862, 17.631], [10.028, 0.684, 21.68], [4.778, 4.522, 21.196], [2.187, 3.907, 15.775], [3.654, 9.781, 14.556], [6.691, 8.038, 14.791], [4.84, 4.369, 18.95], [8.36, 8.136, 17.553], [9.249, 2.536, 14.856], [2.598, 1.982, 19.031], [10.059, 4.277, 15.178], [4.804, 1.166, 14.78], [7.921, 7.788, 14.214], [8.308, 5.611, 17.573], [6.561, 3.118, 18.987], [10.072, 8.257, 13.288], [6.631, 1.762, 17.32], [3.023, 5.067, 13.09], [7.381, 1.715, 15.298], [4.748, 5.978, 17.658], [8.302, 0.427, 17.687], [8.804, 8.715, 13.638], [1.323, 0.858, 16.412], [4.84, 4.281, 14.755], [3.212, 8.61, 18.992], [2.847, 8.303, 13.445]]}, "run_times": ["melt and quench of 2 cells with the learned potential PET-MAD, 64 runs (166 atoms): 2,030 to 6,661 s each on 4 vCPUs (AMD EPYC, Intel Xeon).", "r²SCAN relaxation, 127 runs (166 atoms): 93 to 760 s each on 16 vCPUs (AMD EPYC, Intel Xeon).", "HSE06 single point, 4 runs (166 atoms): 392 to 608 s each on 16 vCPUs (AMD EPYC)."]}